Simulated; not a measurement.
{"formula": "TeSe2O6", "space_group": "R3", "property": "spin–orbit splittings at the band edges", "method": {"name": "r²SCAN with spin–orbit coupling", "program": "dft", "known_error": "In our tests on 11 semiconductors with no atom heavier than tellurium, r²SCAN's split-off energies were typically 5% under the measured ones (in Carrier and Wei, arXiv:cond-mat/0403409), while its gaps are usually too narrow, and its spin splittings have had only one test against measurement (Sakano et al., arXiv:1205.3005)."}, "notes": ["The bands, and so the gap, were made self-consistent with spin–orbit coupling, with no atom moved.", "Coordinates of k are in the reciprocal axes of the conventional cell.", "The remaining notes are on the crystal's structure and ground state.", "The gap in r²SCAN+rVV10 is typically 20 to 30% too narrow, by our tests.", "With spin–orbit coupling a gap in r²SCAN+rVV10 is usually too narrow, so it needn't be nearer the real one than the gap without."], "values": {"r²SCAN_gap_without_the_coupling_eV": 1.63, "r²SCAN_gap_with_the_coupling_eV": 1.34, "valence_top_at": "near k = (0, 0.01, 0.02)", "conduction_bottom_at": "near k = (0, 0, 0.25)", "valence_spin_splitting_meV": 6, "valence_spin_splitting_coefficient_α_eV_Å": 0.19, "conduction_spin_splitting_meV": 100, "conduction_spin_splitting_coefficient_α_eV_Å": 0.65}, "structure": {"cell": {"a": 5.047, "c": 18.81}, "sites": [["Te", "3a", 0, 0, 0], ["Se", "3a", 0, 0, 0.2242], ["Se", "3a", 0, 0, 0.4431], ["O", "9b", 0.0334, 0.6808, 0.9293], ["O", "9b", 0.0342, 0.3524, 0.0712]], "relaxed_in": "r²SCAN+rVV10", "starting_structure": "a calculated one from the Alexandria database"}, "ground_state": {"method": "r²SCAN+rVV10", "program": "dft", "energy_above_hull_meV_per_atom": 113, "magnetic_order": "none"}, "notes_on_the_results": {"notes": ["Without the coupling, neither edge is a threefold level that lies clear of the other bands, so no split-off energy is given.", "Spins at the valence edge: the band's two branches lie 5.7 meV apart. The edge lies 0.016 Å⁻¹ from Γ, where time reversal makes them meet, and under 1 meV higher than the band there. Near Γ they part by 2αk, with a linear coefficient α of 0.19 eV Å across [0 0 1] and next to nothing along it. The spins point towards the point or away from it, in a radial pattern. Their component along any one axis makes up at most 50% of their squared length, with each direction of k weighted by its splitting squared. Rashba's pattern makes up 4% of the spins' squared length, with the same weights.", "Spins at the conduction edge: the band's two branches lie 105 meV apart. The edge lies 0.083 Å⁻¹ from Γ, where time reversal makes them meet, and 29 meV lower than the band there. Near Γ they part by 2αk, with a linear coefficient α of 0.65 eV Å along [0 0 1] and 0.07 across it. The spins keep mostly to one axis, along [0 0 1]. Their component along it makes up 100% of their squared length, with each direction of k weighted by its splitting squared. Rashba's pattern makes up 0% of the spins' squared length, with the same weights.", "The remaining notes are on the crystal's structure and ground state.", "Another structure of this formula, one from OQMD in space group P2_1/c, whose strongest bonds, judged by their lengths, form a three-dimensional network, lies 34 meV per atom below the crystal."]}, "run_times": {"this_property": ["r²SCAN single point, 2 runs (9 atoms): 5 s (81 k-points) and 20 s (320 k-points) on 4 vCPUs (AMD EPYC).", "r²SCAN single point with band energies, 3 runs (9 atoms, 81 k-points): from 8 s (bands at 7 k-points) to 20 s (bands at 90 k-points) on 4 vCPUs (AMD EPYC), summing to 38 s.", "r²SCAN+SOC single point with band energies (9 atoms, 81 k-points, with a search for the band edges over many further k-points): 18 s on 16 vCPUs (AMD EPYC).", "Together these used 9.0 vCPU-minutes."]}}